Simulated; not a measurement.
{"formula": "Ti8Bi2Sb", "space_group": "C2/m", "property": "plasma frequency and Fermi velocity", "method": {"name": "r²SCAN", "program": "The DFT code and BoltzTraP2 26.3.1", "known_error": "In our tests on 28 metals, its plasma frequencies missed the measured ones by 13% in the median and were mostly too high, most of all in the magnets Fe and FeSn, at 1.7 and 2.6 times the measured."}, "notes": ["BoltzTraP2 interpolated the bands from 1050 irreducible k-points. The sums over the Fermi surface are at 300 K, without spin–orbit coupling. The plasma frequency is Drude's, unscreened. All electrons are taken to have one mean free path λ, which isn't calculated. Correlations that make electrons heavier are left out.", "These are the figures of the magnetic order that is given, and can change much with that order.", "The remaining notes are on the crystal's structure and ground state.", "r²SCAN can give a metal moments that are too large, or that the real one lacks, and can choose the wrong order."], "structure": {"cell": {"a": 14.135, "b": 4.638, "c": 7.148, "beta": 117.87}, "sites": [["Ti", "4i", 0.0844, 0, 0.4414], ["Ti", "4i", 0.1749, 0, 0.8956], ["Ti", "4i", 0.3557, 0, 0.8124], ["Ti", "4i", 0.4682, 0, 0.2523], ["Bi", "4i", 0.294, 0, 0.3537], ["Sb", "2a", 0, 0, 0]], "relaxed_in": "r²SCAN", "starting_structure": "a calculated one from the Alexandria database"}, "values": {"plasma_frequency_eV": 1.26, "rms_fermi_velocity_1e5_m_per_s": 1.65, "resistivity_times_mean_free_path_1e-16_ohm_m2": 56.1, "lowest_plasma_frequency_eV": 0.96, "highest_plasma_frequency_eV": 1.63, "resistivity_times_mean_free_path_along_best_axis_1e-16_ohm_m2": 37.5, "resistivity_times_mean_free_path_along_worst_axis_1e-16_ohm_m2": 81.2}, "ground_state": {"method": "r²SCAN", "program": "dft", "energy_above_hull_meV_per_atom": 57, "magnetic_order": "antiferromagnetic"}, "notes_on_the_results": {"notes": ["The plasma frequency is 1.63 eV along b, 1.10 at 2° from a and 0.96 at 2° from the normal to the ab plane, with a root mean square of 1.26. On their own k-mesh, these sums have 0.42 states per eV and atom at the Fermi level.", "The resistivity times λ is 37.5 × 10⁻¹⁶ Ω m² along b, 68.8 at 5° from a and 81.2 at 5° from the normal to the ab plane, with a harmonic mean of 56.1."]}, "run_times": {"this_property": ["r²SCAN single point with band energies, 9 runs (22 atoms, 210 k-points, spin-polarised): from 63 s (bands at 56 k-points) to 2.7 min (bands at 320 k-points) on 16 vCPUs (AMD EPYC), summing to 20 min.", "BoltzTraP2, band interpolation and Boltzmann transport, 4 runs (22 atoms, 22 bands): from 5 s (56 irreducible k-points) to 13 s (1,050 irreducible k-points) on 4 vCPUs (AMD EPYC), summing to 30 s.", "Together these used 5.2 vCPU-hours."]}}